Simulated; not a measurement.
{"material": "amorphous SiO₂/largely crystalline HfO₂ with an oxide layer of 50% Ge and 50% Rb, at 3.6×10¹⁴ cations/cm²", "family": "thinner and thicker dipole layers between amorphous silica and largely crystalline hafnia", "design": {"dopant": "Rb", "codopant": "Ge", "share": 50, "cations": 4}, "added_cations_1e14_per_cm2": {"Ge": 1.81, "Rb": 1.81}, "method": "Learned potentials made this structure. NEP89 quenched the two films, and PET-MAD relaxed them, and then, with every mass set to 25 u, melted the middle of the stack at 5000 K, held it at 3200 K for 4.5 ps, cooled it to 1400 K in 9 ps and then to 100 K, and relaxed it. r²SCAN at 500 eV (PAW, Γ point, dipole correction) then relaxed it for up to 12 steps, towards 0.12 eV/Å. Atoms tagged 0 stayed where the potentials put them, and those tagged 2 moved as one body. The undoped stacks' and crystalline oxides' values were calculated beforehand in the DFT code, with the same PAW files. A threshold shift is the vacuum step of a blank, which is the same stack with a layer of HfO₂, less this stack's. The blank's layer has as many cations as this one. What HSE06 adds to the blank is taken from a blank with eight. No cell was tested for whether bonds still join the silica to the hafnia.", "check_against_measurements": "At this dose the method failed its check. With La, Al and Y, mean shifts from the blank were 0.165 V off, where predicting no shift gives 0.166, though the three came out in the measured order. From the stack with no layer, which wasn't the check's zero, they were 0.05 V off. The measured values were interpolated or scaled from other doses, and the other elements and quantities are unchecked at this one. No measured shift was compared for Ge. No measured shift was compared for Rb.", "limits": "There is no silicon channel, gate metal or fixed charge, and the layer was put at the interface by hand. The potentials have no explicit long-range electrostatics. PET-MAD's energies favour large dipoles more than r²SCAN's do, so it probably exaggerates differences between layers. The slab's free faces can set its gap. The melt's height is fixed by an assumed volume for each oxide, which the added thickness mostly repeats.", "note": "This is one small glass. Its step scatters from glass to glass by 0.6 to 1.2 V, depending on the layer, so only the mean of many is a prediction. A state's shares are as the DFT code divides it among the atoms, and another division would give other shares.", "zero_of_the_shifts": "The blank only adds HfO₂ to HfO₂, which should shift nothing, yet its vacuum step lies 0.21 ± 0.05 V from that of the stack with no layer, for an unknown cause. So the zero of these shifts is unsure by about that much, and those from the blank were mostly more negative than the measured ones.", "threshold_shift_of_all_cells_V": {"mean": -0.811, "standard_error": 0.086, "cells": 125, "mean_from_the_stack_with_no_layer": -0.596}, "r2SCAN": {"vacuum_step_hafnia_less_silica_eV": -0.485, "slab_gap_eV": 4.204, "highest_filled_state_shares": {"O": 0.96, "Si": 0.0, "Hf": 0.04, "Ge": 0.0, "Rb": 0.0}, "lowest_empty_state_shares": {"O": 0.63, "Si": 0.13, "Hf": 0.11, "Ge": 0.09, "Rb": 0.05}, "threshold_shift_V": -0.514, "largest_force_left_eV_per_angstrom": 0.1, "dopants": {"Ge": {"effective_coordination_number": 3.97, "oxygen_bond_angstrom": 1.757, "share_of_its_oxygens_on_Si": 0.38, "share_of_its_oxygens_on_Hf": 0.62}, "Rb": {"effective_coordination_number": 6.3, "oxygen_bond_angstrom": 3.051, "share_of_its_oxygens_on_Si": 0.43, "share_of_its_oxygens_on_Hf": 0.71}}, "Si_O_Si_bridges": 43, "oxygens_on_one_Si": 10, "O_O_bonds": 0}, "structure_from_the_learned_potentials": {"cell_angstrom": [10.5, 10.5, 28.0], "elements": "O O Si O O O O Si Si O O Si O O O Si O O Si Si Si O O Si O O O Si O O Si Si O O O O O Si Si O O O Si Si O O Si O O Si O O O O O O O O O Si O Si Si O O O O Si Si O O Si O Hf O Hf O Hf Hf O O Hf Hf O O O O Hf O O O O O O O Hf O Hf O Hf O Hf O O Hf O O Hf O O O Hf O Hf O O O O O Hf O O O Hf O O O O Hf Hf O Hf Hf Hf O O O Hf O O O O O Hf Ge O Ge O O O Rb O Rb", "tags": "011101000101001110010010000011001100010010101110111010100001101011110111112211121121222211222112111112122111222222221111121112121221121222211222111111111", "positions_angstrom": [[2.293, 9.936, 7.263], [7.812, 7.946, 9.259], [5.993, 8.33, 11.747], [3.127, 5.002, 10.983], [10.026, 10.475, 7.468], [9.187, 6.826, 12.127], [7.614, 9.796, 6.159], [3.198, 8.731, 6.668], [0.568, 2.601, 8.736], [3.81, 0.572, 13.818], [9.346, 1.275, 5.371], [4.039, 0.07, 12.312], [1.461, 1.271, 8.744], [9.196, 4.045, 5.503], [5.641, 3.599, 11.065], [6.929, 6.582, 9.646], [8.403, 6.43, 14.616], [6.15, 9.936, 8.315], [1.002, 10.329, 8.162], [5.195, 2.244, 10.248], [3.392, 6.002, 7.545], [3.493, 7.612, 7.821], [3.646, 2.598, 9.902], [0.441, 7.893, 5.868], [5.853, 1.203, 6.353], [0.282, 7.858, 7.51], [1.754, 5.787, 7.611], [6.083, 5.442, 6.81], [6.83, 7.705, 12.965], [4.982, 1.036, 11.346], [0.398, 6.431, 8.32], [9.341, 2.633, 6.292], [7.687, 5.309, 10.357], [3.924, 6.427, 12.974], [2.081, 8.043, 5.596], [0.166, 2.857, 7.194], [4.703, 9.292, 6.187], [3.005, 4.047, 9.684], [6.062, 10.117, 6.698], [10.09, 9.16, 5.287], [4.842, 7.225, 15.646], [6.029, 2.026, 8.814], [2.848, 6.379, 11.766], [9.2, 10.286, 6.063], [1.132, 9.373, 9.469], [1.436, 3.81, 9.377], [1.858, 9.074, 10.855], [9.614, 5.577, 7.724], [9.978, 0.746, 11.445], [3.637, 7.002, 14.5], [9.717, 2.522, 9.572], [6.267, 6.156, 8.253], [5.756, 7.132, 10.661], [4.55, 5.86, 6.344], [2.603, 10.328, 11.523], [10.116, 6.56, 5.356], [7.469, 5.895, 6.037], [5.995, 3.833, 6.814], [8.076, 2.392, 7.272], [7.29, 9.514, 9.431], [1.368, 0.536, 16.739], [9.087, 5.544, 6.148], [8.942, 1.4, 10.418], [3.85, 4.76, 8.514], [0.56, 8.605, 11.788], [2.796, 7.725, 10.839], [4.727, 9.092, 12.354], [0.14, 7.01, 11.511], [6.465, 2.39, 7.296], [8.37, 0.209, 9.465], [0.267, 6.62, 9.923], [8.364, 7.462, 13.418], [6.874, 4.473, 18.931], [8.002, 0.198, 18.278], [4.619, 0.566, 20.704], [8.111, 1.828, 22.282], [1.118, 0.394, 14.346], [5.689, 8.452, 17.329], [3.75, 5.837, 17.049], [6.357, 2.979, 22.711], [7.79, 2.263, 11.151], [0.249, 4.561, 17.446], [9.857, 4.414, 21.18], [6.089, 9.765, 19.02], [4.618, 5.816, 20.698], [9.864, 0.538, 22.657], [1.107, 0.572, 20.699], [4.613, 7.076, 22.28], [4.595, 4.109, 17.374], [2.838, 8.368, 14.272], [9.866, 8.229, 22.709], [8.114, 8.544, 20.896], [4.615, 8.543, 20.891], [6.148, 1.775, 18.096], [1.883, 5.721, 17.834], [4.611, 1.828, 22.282], [2.603, 9.771, 19.048], [4.449, 0.662, 18.576], [9.177, 1.256, 14.23], [8.407, 4.511, 15.016], [4.282, 10.164, 16.772], [1.108, 1.829, 22.281], [10.142, 7.276, 18.543], [1.108, 3.296, 20.89], [1.11, 7.079, 22.276], [7.311, 9.536, 16.836], [3.859, 7.481, 18.146], [1.601, 7.835, 18.409], [6.367, 0.538, 22.654], [4.61, 3.29, 20.888], [2.86, 5.786, 22.642], [9.863, 9.666, 21.183], [8.106, 5.822, 20.699], [2.859, 4.409, 21.177], [8.108, 3.295, 20.892], [1.102, 5.819, 20.696], [6.951, 3.64, 16.036], [8.792, 1.389, 16.961], [2.993, 1.916, 18.801], [10.102, 10.399, 13.194], [1.705, 8.497, 16.652], [2.861, 8.226, 22.708], [2.895, 5.738, 15.228], [2.608, 9.935, 15.478], [10.288, 3.666, 15.4], [6.361, 5.787, 22.656], [9.785, 4.574, 19.128], [6.361, 8.228, 22.713], [1.225, 0.991, 18.678], [6.366, 9.662, 21.185], [8.119, 0.571, 20.701], [10.35, 1.648, 15.823], [8.44, 6.176, 18.641], [6.359, 4.413, 21.182], [0.544, 2.653, 17.71], [9.858, 2.98, 22.709], [2.861, 0.537, 22.65], [8.112, 7.076, 22.284], [2.86, 2.978, 22.708], [8.976, 5.326, 16.861], [9.887, 10.228, 18.972], [1.113, 8.546, 20.886], [9.857, 5.788, 22.652], [2.864, 9.662, 21.183], [7.316, 3.951, 11.459], [6.782, 7.041, 18.012], [6.227, 3.522, 17.645], [1.297, 6.173, 12.3], [6.781, 9.51, 10.968], [9.014, 8.88, 13.771], [2.627, 3.346, 13.495], [7.759, 4.184, 13.109], [6.537, 0.888, 14.82]]}, "structure_after_r2SCAN": {"cell_angstrom": [10.5, 10.5, 28.0], "elements": "O O Si O O O O Si Si O O Si O O O Si O O Si Si Si O O Si O O O Si O O Si Si O O O O O Si Si O O O Si Si O O Si O O Si O O O O O O O O O Si O Si Si O O O O Si Si O O Si O Hf O Hf O Hf Hf O O Hf Hf O O O O Hf O O O O O O O Hf O Hf O Hf O Hf O O Hf O O Hf O O O Hf O Hf O O O O O Hf O O O Hf O O O O Hf Hf O Hf Hf Hf O O O Hf O O O O O Hf Ge O Ge O O O Rb O Rb", "tags": "011101000101001110010010000011001100010010101110111010100001101011110111112211121121222211222112111112122111222222221111121112121221121222211222111111111", "positions_angstrom": [[2.293, 9.936, 7.263], [7.82, 7.946, 9.241], [5.983, 8.332, 11.732], [3.115, 4.988, 10.975], [10.026, 10.475, 7.468], [9.147, 6.835, 12.094], [7.614, 9.796, 6.159], [3.198, 8.731, 6.668], [0.568, 2.601, 8.736], [3.769, 0.57, 13.763], [9.346, 1.275, 5.371], [4.009, 0.057, 12.268], [1.461, 1.271, 8.744], [9.196, 4.045, 5.503], [5.615, 3.593, 11.033], [6.94, 6.584, 9.637], [8.364, 6.415, 14.572], [6.15, 9.936, 8.315], [1.002, 10.329, 8.162], [5.175, 2.232, 10.23], [3.392, 6.002, 7.545], [3.493, 7.612, 7.821], [3.631, 2.585, 9.869], [0.441, 7.893, 5.868], [5.853, 1.203, 6.353], [0.282, 7.858, 7.51], [1.754, 5.787, 7.611], [6.083, 5.442, 6.81], [6.804, 7.728, 12.963], [4.964, 1.019, 11.313], [0.398, 6.431, 8.32], [9.341, 2.633, 6.292], [7.689, 5.292, 10.308], [3.885, 6.429, 12.949], [2.081, 8.043, 5.596], [0.166, 2.857, 7.194], [4.703, 9.292, 6.187], [2.999, 4.038, 9.678], [6.062, 10.117, 6.698], [10.09, 9.16, 5.287], [4.714, 7.27, 15.583], [6.029, 2.026, 8.814], [2.811, 6.367, 11.742], [9.2, 10.286, 6.063], [1.11, 9.357, 9.447], [1.433, 3.814, 9.362], [1.835, 9.055, 10.832], [9.614, 5.577, 7.724], [9.956, 0.722, 11.386], [3.521, 7.033, 14.446], [9.711, 2.533, 9.56], [6.267, 6.156, 8.253], [5.767, 7.131, 10.646], [4.55, 5.86, 6.344], [2.59, 10.317, 11.46], [10.116, 6.56, 5.356], [7.469, 5.895, 6.037], [5.995, 3.833, 6.814], [8.076, 2.392, 7.272], [7.294, 9.508, 9.424], [1.244, 0.516, 16.662], [9.087, 5.544, 6.148], [8.923, 1.4, 10.379], [3.85, 4.76, 8.514], [0.538, 8.599, 11.763], [2.764, 7.701, 10.798], [4.699, 9.083, 12.303], [0.109, 7.008, 11.501], [6.465, 2.39, 7.296], [8.358, 0.214, 9.42], [0.242, 6.613, 9.912], [8.34, 7.468, 13.4], [6.743, 4.465, 18.824], [7.888, 0.21, 18.18], [4.487, 0.57, 20.604], [7.979, 1.831, 22.183], [1.069, 0.434, 14.266], [5.582, 8.466, 17.249], [3.63, 5.866, 16.996], [6.225, 2.982, 22.612], [7.764, 2.257, 11.101], [0.126, 4.578, 17.366], [9.725, 4.417, 21.08], [5.969, 9.773, 18.924], [4.486, 5.819, 20.598], [9.732, 0.541, 22.557], [0.975, 0.575, 20.599], [4.481, 7.079, 22.18], [4.47, 4.115, 17.23], [2.713, 8.383, 14.164], [9.734, 8.232, 22.61], [7.982, 8.547, 20.796], [4.483, 8.546, 20.791], [6.022, 1.784, 17.985], [1.769, 5.726, 17.76], [4.479, 1.832, 22.183], [2.475, 9.785, 18.95], [4.328, 0.67, 18.492], [9.103, 1.258, 14.138], [8.325, 4.499, 14.959], [4.169, 10.171, 16.682], [0.976, 1.832, 22.182], [10.016, 7.259, 18.431], [0.976, 3.299, 20.79], [0.978, 7.082, 22.176], [7.208, 9.537, 16.747], [3.75, 7.5, 18.088], [1.474, 7.84, 18.328], [6.235, 0.541, 22.554], [4.478, 3.293, 20.788], [2.728, 5.79, 22.542], [9.731, 9.669, 21.083], [7.974, 5.825, 20.599], [2.727, 4.412, 21.078], [7.976, 3.298, 20.792], [0.97, 5.822, 20.596], [6.83, 3.618, 15.922], [8.697, 1.393, 16.865], [2.879, 1.92, 18.7], [10.059, 10.402, 13.146], [1.605, 8.474, 16.56], [2.729, 8.229, 22.608], [2.768, 5.778, 15.171], [2.506, 9.925, 15.426], [10.192, 3.68, 15.322], [6.229, 5.79, 22.556], [9.657, 4.567, 19.032], [6.229, 8.231, 22.613], [1.108, 1.008, 18.594], [6.234, 9.665, 21.086], [7.987, 0.574, 20.601], [10.267, 1.664, 15.739], [8.303, 6.176, 18.552], [6.227, 4.416, 21.082], [0.456, 2.669, 17.604], [9.726, 2.983, 22.61], [2.729, 0.54, 22.55], [7.98, 7.079, 22.184], [2.728, 2.981, 22.608], [8.831, 5.3, 16.796], [9.767, 10.235, 18.874], [0.981, 8.549, 20.786], [9.725, 5.791, 22.552], [2.732, 9.665, 21.083], [7.293, 3.942, 11.407], [6.65, 7.019, 17.885], [6.099, 3.526, 17.528], [1.264, 6.164, 12.278], [6.795, 9.506, 10.962], [9.01, 8.873, 13.755], [2.822, 3.368, 13.587], [7.709, 4.184, 13.047], [6.475, 0.889, 14.759]]}, "run_times": ["melt and quench of 2 cells with the learned potential PET-MAD, 64 runs (153 atoms): 1,929 to 5,661 s each on 4 vCPUs (AMD EPYC, Intel Xeon).", "r²SCAN relaxation, 128 runs (153 atoms): 96 to 841 s each on 16 vCPUs (AMD EPYC, Intel Xeon).", "HSE06 single point, 4 runs (153 atoms): 446 to 728 s each on 16 vCPUs (AMD EPYC, Intel Xeon)."]}